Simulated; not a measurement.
{"formula": "CaCoRuC2", "space_group": "I-4m2", "property": "Bader charges", "method": {"name": "r²SCAN, with Bader's analysis of the density", "program": "our DFT code", "known_error": "In our tests on over 100 crystals, our DFT code's and VASP's mean charges of an element differed by 0.01 e in the median, and by about 0.3 e at most, in perchlorates, where our DFT code's match a calculation with all the electrons."}, "notes": ["A Bader charge is not an oxidation state: in a salt it's usually smaller, and in an alloy it also counts how the atoms share the space.", "Our own script averages the atoms' charges, and gives any maximum of the density on a bond between two like atoms of a non-metal or metalloid to those atoms.", "Electrons between the atoms, as in an electride, count as an atom's unless the density has a maximum there.", "The remaining notes are on the crystal's structure and ground state.", "r²SCAN puts the magnetic metals Cr, Fe and Co too low in energy beside many of their compounds, so one that has been made can seem unstable, most of all where that element is among its competing phases."], "values": {"mean_charges_e": {"Ca": 1.43, "Co": 0.38, "Ru": 0.38, "C": -1.09}, "mean_basin_volumes_Å3": {"Ca": 13.3, "Co": 10.5, "Ru": 14.2, "C": 13.1}}, "structure": {"cell": {"a": 3.55, "c": 10.176}, "sites": [["Ca", "2a", 0, 0, 0], ["Co", "2c", 0, 0.5, 0.25], ["Ru", "2d", 0, 0.5, 0.75], ["C", "4e", 0, 0, 0.3389]], "relaxed_in": "r²SCAN", "starting_structure": "a guess, made by putting other elements into a structure that a learned potential had relaxed, and scaling its cell"}, "ground_state": {"method": "r²SCAN", "program": "our DFT code", "energy_above_hull_meV_per_atom": 173, "magnetic_order": "none"}, "run_times": {"this_property": ["Our DFT code, r²SCAN single point with Bader charges (5 atoms, 1,600 k-points): 17 s on 4 vCPUs (AMD EPYC)."]}}